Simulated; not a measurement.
{"formula": "Ni3Sn4", "space_group": "R-3m", "property": "plasma frequency and Fermi velocity", "method": {"name": "r²SCAN", "program": "The DFT code and BoltzTraP2 26.3.1", "known_error": "In our tests on 28 metals, its plasma frequencies missed the measured ones by 13% in the median and were mostly too high, most of all in the magnets Fe and FeSn, at 1.7 and 2.6 times the measured."}, "notes": ["BoltzTraP2 interpolated the bands from 198 irreducible k-points. The sums over the Fermi surface are at 300 K, without spin–orbit coupling. The plasma frequency is Drude's, unscreened. All electrons are taken to have one mean free path λ, which isn't calculated. Correlations that make electrons heavier are left out.", "The remaining notes are on the crystal's structure and ground state.", "r²SCAN puts grey tin, the reference for Sn, about 0.1 eV per atom too far below white tin, the metal (against the real difference in Mehl et al., arXiv:2010.07168). So a metal's formation energy can be about 0.1 eV too high for each Sn atom, as our fit to measured intermetallics also finds, with a wide scatter. That changes its energy above the hull only where elemental Sn is a competing phase."], "caution": "The crystal's structure or ground state is in some doubt; see the notes after the results.", "values": {"plasma_frequency_eV": 6.21, "rms_fermi_velocity_1e5_m_per_s": 8.83, "resistivity_times_mean_free_path_1e-16_ohm_m2": 11.4, "lowest_plasma_frequency_eV": 4.49, "highest_plasma_frequency_eV": 6.91, "resistivity_times_mean_free_path_along_best_axis_1e-16_ohm_m2": 9.32, "resistivity_times_mean_free_path_along_worst_axis_1e-16_ohm_m2": 20.8}, "structure": {"cell": {"a": 4.1, "c": 26.272}, "sites": [["Ni", "3a", 0, 0, 0], ["Ni", "6c", 0, 0, 0.0951], ["Sn", "6c", 0, 0, 0.2014], ["Sn", "6c", 0, 0, 0.3789]], "relaxed_in": "r²SCAN", "starting_structure": "a calculated one from the Alexandria database"}, "ground_state": {"method": "r²SCAN", "program": "dft", "energy_above_hull_meV_per_atom": 12, "magnetic_order": "none"}, "notes_on_the_results": {"notes": ["The plasma frequency is 6.91 eV in the ab plane and 4.49 along c, with a root mean square of 6.21.", "The resistivity times λ is 9.32 × 10⁻¹⁶ Ω m² in the ab plane and 20.8 along c, with a harmonic mean of 11.4.", "The remaining notes are on the crystal's structure and ground state.", "Another structure of this formula, a measured one (COD 2106093) in space group C2/m, lies 5 meV per atom below the crystal."]}, "run_times": {"this_property": ["r²SCAN single point with band energies, 2 runs (7 atoms, 432 k-points): 12 s (bands at 80 k-points) and 23 s (bands at 198 k-points) on 4 vCPUs.", "r²SCAN single point with band energies (7 atoms, 432 k-points, bands at 320 k-points): 6 s on 16 vCPUs (AMD EPYC).", "BoltzTraP2, band interpolation and Boltzmann transport, 2 runs (7 atoms, 6 bands): 11 s (80 irreducible k-points) and 15 s (198 irreducible k-points) on 4 vCPUs (Intel Xeon).", "Together these used 5.7 vCPU-minutes."]}}